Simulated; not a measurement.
{"formula": "FeCoAl2", "space_group": "I4/mmm", "property": "surface energy and work function", "of": {"face": "(1 0 1)", "termination": "half a plane of Fe, with Al at 0.83 Å beneath it as cut"}, "method": {"name": "r²SCAN on a slab", "program": "dft", "known_error": "In our r²SCAN tests on four faces of Fe and Ni, work functions were 0.25 to 1.0 eV too low, and Fe's mean surface energy matched measurement; other magnets' are untested."}, "notes": ["The surface stress is rough: in our test on one face of a metal, it went from 0.8 to 1.9 N/m with the mesh and the thickness.", "The moments are sizes, for each element's outermost atoms, however deep those lie. Each is within a sphere whose radius is about 0.4 of its atom's shortest bond, so a change in that bond at the face changes the value by that alone.", "The cut leaves half of one plane on each side, and a face that ends in a whole plane can have very different values.", "The cut breaks 27.8 Fe–Al (2.50 Å), 13.9 Al–Al (2.77 Å), 13.9 Co–Al (2.50 Å) and 13.9 Fe–Co (2.77 Å) bonds per nm², for the two new faces together.", "The slab is bare and stoichiometric. A learned potential (PET-OMat) chose its cut and starting positions, from which r²SCAN relaxed it. A reconstruction may have been missed, and no other thickness was tried.", "The remaining notes are on the crystal's structure and ground state.", "r²SCAN puts the magnetic metals Cr, Fe and Co too low in energy beside many of their compounds, so one that has been made can seem unstable, most of all where that element is among its competing phases.", "r²SCAN can give a metal moments that are too large, or that the real one lacks, and can choose the wrong order."], "caution": "Some of these results are doubtful; see the notes after them.", "values": {"surface_energy_J_per_m2": 2.33, "work_function_eV": 4.18, "tensile_surface_stress_averaged_over_directions_N_per_m": 2.5, "outer_atoms_move_out_from_slab_middle_A": {"Fe": -0.22}, "moment_within_spheres_of_topmost_atoms_μB": {"Fe": 2.95, "Co": {"least": 0.47, "greatest": 0.91}}, "their_moment_within_spheres_in_the_crystal_μB": {"Fe": 1.96, "Co": 0.7}}, "structure": {"cell": {"a": 3.921, "c": 6.2}, "sites": [["Fe", "2a", 0, 0, 0], ["Co", "2b", 0, 0, 0.5], ["Al", "4d", 0, 0.5, 0.25]], "relaxed_in": "r²SCAN", "starting_structure": "a calculated one from the Open Quantum Materials Database", "slab": {"atoms": 64, "thickness_A": 13.3, "surface_cell": {"a": 7.34, "b": 7.84, "gamma": 90.0}}}, "ground_state": {"method": "r²SCAN", "program": "dft", "energy_above_hull_meV_per_atom": 25, "magnetic_order": "antiferromagnetic"}, "notes_on_the_results": {"notes": ["Those differ slightly, which adds to the error of any difference between the runs, and can by itself fail a check.", "The slab was started in the crystal's magnetic order, and no other was tried, but the spins of some Co atoms near a face turned over.", "Another cut of this face gives 2.62 J/m², as the mean of its two sides.", "The remaining notes are on the crystal's structure and ground state.", "The crystal's relaxation began in space group Fm-3m with 4 atoms in the primitive cell, and didn't keep that symmetry.", "Another structure of this formula, one built by analogy with a form of CoNiAl₂, in space group P4/mmm, lies 10 meV per atom below the crystal.", "Against the structure on which the magnetic orders were first compared, the lowest one's relaxation strains the crystal by up to 8.7%."]}, "run_times": {"this_property": ["The learned potential PET-OMat, first guess at the structure, which DFT may not use (8 atoms): 11 s on 4 vCPUs (AMD EPYC).", "The learned potential PET-OMat, screening and relaxations of candidate slabs, 3 runs (at most 96 atoms): from 25 s (1 face) to 3.1 min (14 faces) on 16 vCPUs (AMD EPYC), summing to 4.2 min.", "r²SCAN relaxation in a fixed cell, 3 runs (spin-polarised, cell with vacuum, 5 steps): from 69 s (48 atoms, 35 k-points) to 3.4 min (64 atoms, 25 k-points) on 16 vCPUs (AMD EPYC), summing to 5.8 min.", "r²SCAN single point, 8 runs (spin-polarised): from 11 s (8 atoms, 2,156 k-points) to 4.4 min (64 atoms, 56 k-points, cell with vacuum) on 16 vCPUs, summing to 12 min.", "r²SCAN relaxation in a fixed cell, with its SCF unconverged (16 atoms, 100 k-points, spin-polarised, cell with vacuum): 2.0 min on 16 vCPUs (AMD EPYC).", "r²SCAN relaxation in a fixed cell (16 atoms, 100 k-points, spin-polarised, cell with vacuum, 5 steps): 9.0 min on 16 vCPUs (AMD EPYC).", "Together these used 8.8 vCPU-hours.", "These runs were for 4 cuts of its faces together."]}}